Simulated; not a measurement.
{"formula": "Rb3PaU2Te6", "space_group": "C2/m", "property": "orbital make-up of the electronic states", "method": {"name": "r²SCAN+rVV10, with Löwdin's projections of the states", "program": "our DFT code", "known_error": "In our tests on 61 crystals, our DFT code and VASP agreed within 0.05 eV on a centre and 1 point on a share nine times in ten, but another choice of orbitals often changes a share by 10 to 60% of itself, and typically moves a centre by 0.1 eV, or by 0.3 for an early metal's d and 0.7 for a metal's p."}, "notes": ["Our DFT code projects the states on free atoms' orbitals, made orthogonal by Löwdin's method, and our own script averages over energy, so counts and shares are approximate.", "A shell's centre is the mean energy of the middle 80% of its filled states, over all its element's atoms, and its marks are the means around their 10% and 90% points. Its count includes its share of the bonds, so a formally empty shell has one too.", "Energies are from the Fermi level, and states are counted down to −12 eV, or −17 for Rb 4p, Pa 6d, U 6d, Te 5s and Te 5p. A shell may have gaps between its marks, so its centre is a mean and needn't be a level. Weight in a distant band can pull a mark far out, and the centre too.", "In reality the 5f states of Pa and U are much changed by spin–orbit coupling and by correlation, which are left out, so their figures are only a rough guide.", "Densities of states are of both spins, and are converged to about 5%, except beside narrow peaks and in dips. Those at the Fermi level are averaged over about 0.1 eV, so beside a steep edge they take in its tail.", "The empty d shell of Rb isn't projected on, though those of Ca, Sr and Ba are. So the other atoms' figures take in part of that weight, and can read up to about a fifth higher than they would beside one of those three.", "The rest of the states lies in shells that aren't named, such as most elements' outer s, or in no orbital, as between the atoms. Most metals' empty p shells aren't projected on, so their neighbours' counts and shares take in part of that weight.", "The d shells of Pa and U are wide enough to take in part of the neighbours' states, so their weight in the filled states and at the Fermi level can be too high.", "These states are calculated without spin–orbit coupling, which would split Rb 4p and Te 5p.", "The remaining notes are on the crystal's structure and ground state.", "Few compounds of Pa have been made, so a missing competing phase is likelier than usual.", "A partly filled 5f shell has several states in r²SCAN, and a calculation can end in one that is up to 0.1 eV per atom above the lowest, with another gap and another ranking of the magnetic orders. In our tests, r²SCAN's volumes for metals with moments on uranium, plutonium or americium ran from 6% too small to 15% too large.", "The ground state's moments on protactinium and uranium are the spins alone, without the orbital moments that spin–orbit coupling brings. The real moments on protactinium and uranium, and their order, may be quite different, and in many such metals they vanish.", "DFT can miss strong correlation in the 5f bands of protactinium and uranium, so the real states at the Fermi level may be quite different.", "r²SCAN+rVV10 can give a metal moments that are too large, or that the real one lacks, and can choose the wrong order."], "caution": "The crystal's structure or ground state is in some doubt; see the notes after the results.", "values": {"filled_shells": {"Rb 4p": {"electrons_per_atom": 6.0, "centre_eV": -12.69, "lower_mark_eV": -12.9, "upper_mark_eV": -12.2}, "Pa 6d": {"electrons_per_atom": 2.4, "centre_eV": null, "lower_mark_eV": null, "upper_mark_eV": -1.5}, "Pa 5f": {"electrons_per_atom": 1.9, "centre_eV": -0.84, "lower_mark_eV": -3.0, "upper_mark_eV": -0.1}, "U 6d": {"electrons_per_atom": 2.2, "centre_eV": null, "lower_mark_eV": null, "upper_mark_eV": -1.1}, "U 5f": {"electrons_per_atom": 3.1, "centre_eV": -0.92, "lower_mark_eV": -2.3, "upper_mark_eV": -0.7}, "Te 5s": {"electrons_per_atom": 1.7, "centre_eV": -11.55, "lower_mark_eV": -12.3, "upper_mark_eV": -11.0}, "Te 5p": {"electrons_per_atom": 4.6, "centre_eV": -3.23, "lower_mark_eV": -4.3, "upper_mark_eV": -2.4}}, "states_at_the_fermi_level_per_eV_per_atom": 0.29, "mean_states_per_eV_per_atom_in_ranges_from_the_fermi_level": {"−1.5 to 0 eV": 0.44, "−0.3 to 0 eV": 0.42, "0 to 0.3 eV": 0.37, "0 to 1.5 eV": 1.38}, "shares_at_the_fermi_level_percent": {"Pa 5f": 45, "U 6d": 23, "U 5f": 11, "Pa 6d": 8, "Te 5p": 7, "the rest": 5}, "states_at_the_fermi_level_per_eV_per_atom_of_its_element": {"Pa 6d": 0.28, "Pa 5f": 1.56, "U 6d": 0.41, "U 5f": 0.19, "Te 5s": 0.002, "Te 5p": 0.041}}, "structure": {"cell": {"a": 7.804, "b": 13.615, "c": 8.961, "beta": 107.1}, "sites": [["Rb", "2a", 0, 0, 0], ["Rb", "4g", 0, 0.3319, 0], ["Pa", "2d", 0, 0.5, 0.5], ["U", "4h", 0, 0.1655, 0.5], ["Te", "4i", 0.24, 0, 0.7102], ["Te", "8j", 0.2343, 0.3346, 0.7085]], "relaxed_in": "r²SCAN+rVV10", "starting_structure": "a calculated one from the Alexandria database"}, "ground_state": {"method": "r²SCAN+rVV10", "program": "our DFT code", "energy_above_hull_meV_per_atom": 10, "magnetic_order": "antiferromagnetic", "kind_of_order_is_decided_in_this_method": false}, "notes_on_the_results": {"notes": ["Part of Pa 6d lies far down, among the s bands, which pull its lower mark down to −10.8 eV, and can pull its centre too, which comes out at −4.11 eV, so neither is given as a value.", "Part of U 6d lies far down, among the s bands, which pull its lower mark down to −10.6 eV, and can pull its centre too, which comes out at −3.92 eV, so neither is given as a value.", "Within 1.5 eV of the Fermi level the density of states, per eV and atom and averaged over about 0.1 eV, is highest (2.74) at +1.35 eV. Unaveraged, it is under 0.002, as in a gap or a very light band, from about −1.97 to −1.02 eV.", "The remaining notes are on the crystal's structure and ground state.", "The magnetic order is undecided, since the lowest states are too close to rank with confidence.", "Spin–orbit coupling takes the ground state's density of states at the Fermi level from 0.29 to 0.35 per eV per atom."]}, "run_times": {"this_property": ["Our DFT code, r²SCAN+rVV10 single point with density of states (24 atoms, 108 k-points, 400-point k-mesh for the density of states, spin-polarised): 4.0 min on 16 vCPUs (AMD EPYC)."]}}